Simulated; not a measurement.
{"formula": "Ti2Co2Rh2ZnAl", "space_group": "P-4m2", "property": "magnetic ground state among collinear orders", "method": {"name": "r²SCAN", "program": "dft", "known_error": "On metals of V to Ni other than oxides and halides in our tests, it told rightly whether a magnet has a net moment or is an antiferromagnet in 82 of 96, made strong magnets' net moments 14% too large on average, and gave moments to 13 of 22 that have no magnetic order. Its competing phases and elements may have used any of our builds. Put on one zero, their energies agreed within 0.13 meV per atom in nine of ten, but about one magnetic run in fifty ended in another state."}, "notes": ["The moments are spins alone, and a site's is that within a sphere whose radius is about 0.4 of its atom's shortest bond.", "r²SCAN puts the magnetic metals Cr, Fe and Co too low in energy beside many of their compounds, so one that has been made can seem unstable, most of all where that element is among its competing phases.", "Plain r²SCAN's moments in the antiferromagnetic metals that we tested were about right where the measured ones are large, but 1 to 2 μB too high where those are about 2 μB or less. Plain r²SCAN also gives moments, small or large, to many metals that have no magnetic order."], "caution": "Some of these results are doubtful; see the notes after them.", "values": {"magnetic_order": "antiferromagnetic", "kind_of_order_is_decided_in_this_method": true, "net_moment_μB_per_formula_unit": 0.0, "site_moments_μB": {"Co": [1.21, -1.21], "Rh": [0.11, -0.11]}, "list_of_orders": [{"order": "the ground state's order (spins opposed in 3/4 of the Co–Co pairs at 4.20 Å, half at 4.22 Å and none at 5.97 Å)", "energy_meV_per_magnetic_atom": -44}, {"order": "spins opposed in half of the Co–Co pairs at 4.20 Å, all at 4.22 Å and none at 5.97 Å", "energy_meV_per_magnetic_atom": -42}, {"order": "spins opposed in 3/4 of the Co–Co pairs at 4.20 Å, half at 4.22 Å and all at 5.97 Å", "energy_meV_per_magnetic_atom": -9.7}, {"order": "parallel spins", "energy_meV_per_magnetic_atom": 0}]}, "structure": {"cell": {"a": 4.207, "c": 5.959}, "sites": [["Ti", "1a", 0, 0, 0], ["Ti", "1c", 0.5, 0.5, 0.5], ["Co", "2g", 0, 0.5, 0.2508], ["Rh", "2g", 0, 0.5, 0.7456], ["Zn", "1b", 0.5, 0.5, 0], ["Al", "1d", 0, 0, 0.5]], "relaxed_in": "r²SCAN", "starting_structure": "a calculated one from the Open Quantum Materials Database"}, "ground_state": {"method": "r²SCAN", "program": "dft", "energy_above_hull_meV_per_atom": 33}, "notes_on_the_results": {"notes": ["By their coarse meshes of k-points, the list's energies can be several meV off.", "Spins are opposed in 2/3 of the Co–Co pairs at 4.21 Å and in none at 5.95 Å. The spins form alternating (110) layers, 3.0 Å apart.", "This is the lowest state found from ten collinear starts. The list's distances and energies, per Co, are from rougher runs with fewer k-points, on the structure relaxed from parallel spins. With the two compared states relaxed and with the full k-points, this state lies 48 meV per Co below parallel spins. The list leaves out further states, from +12.0 up."]}}